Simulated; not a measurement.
{"formula": "Mg8V5O16", "space_group": "P1", "property": "orbital make-up of the electronic states", "method": {"name": "r²SCAN+U (U = 1 eV on V), with Löwdin's projections of the states", "program": "our DFT code", "known_error": "In our tests on eleven compounds of Cr to Ni, VASP's U, which acts on other orbitals than our DFT code's, gave the d states 1 to 9 points more of the valence edge, in one made the lowest empty state another band's, and moved the d states' centre up by up to 0.4 eV and the anion's p down by up to 0.6 in the five where those were compared, while another choice of orbitals often changes a share by 10 to 60% of itself."}, "notes": ["Our DFT code projects the states on free atoms' orbitals, made orthogonal by Löwdin's method, and our own script averages over energy, so counts and shares are approximate.", "A shell's centre is the mean energy of the middle 80% of its filled states, over all its element's atoms, and its marks are the means around their 10% and 90% points. Its count includes its share of the bonds, so a formally empty shell has one too.", "What a shell has below the lowest energy that is counted, as in the 2s bands of N, O and F, is left out, so its count can be short.", "Energies are from the valence-band top, and states are counted down to −12 eV. A shell may have gaps between its marks, so its centre is a mean and needn't be a level. Weight in a distant band can pull a mark far out, and the centre too.", "The U lowers the filled states of the shell that it acts on and raises the empty ones, so these figures depend on its size.", "The shares of the highest filled and the lowest empty state are means over any states that are degenerate with them. Those within 0.3 eV can differ, since a flatter band nearby can outweigh that state.", "The rest of the states lies in shells that aren't named, such as most elements' outer s, or in no orbital, as between the atoms. Most metals' empty p shells aren't projected on, so their neighbours' counts and shares take in part of that weight.", "The remaining notes are on the crystal's structure and ground state.", "In our tests on oxides, the gap in r²SCAN with a U missed measured ones by 0.5 eV on average, and was about as often too wide as too narrow.", "r²SCAN+U can choose the wrong magnetic order, or give one to a crystal that really has none."], "caution": "The crystal's structure or ground state is in some doubt; see the notes after the results.", "values": {"filled_shells": {"V 3d": {"electrons_per_atom": 3.1, "centre_eV": -2.68, "lower_mark_eV": -5.9, "upper_mark_eV": -0.1}, "O 2p": {"electrons_per_atom": 5.3, "centre_eV": -4.09, "lower_mark_eV": -5.9, "upper_mark_eV": -2.5}}, "shares_within_0.3_eV_of_the_valence_band_top_percent": {"V 3d": 76, "O 2p": 21, "the rest": 2}, "shares_within_0.3_eV_of_the_conduction_band_bottom_percent": {"V 3d": 82, "O 2p": 16, "the rest": 2}, "shares_of_the_highest_filled_state_percent": {"V 3d": 75, "O 2p": 23, "the rest": 2}, "shares_of_the_lowest_empty_state_percent": {"V 3d": 81, "O 2p": 17, "the rest": 2}}, "structure": {"cell": {"a": 5.954, "b": 5.962, "c": 10.108, "alpha": 73.96, "beta": 73.41, "gamma": 60.03}, "sites": [["Mg", "1a", 0, 0, 0], ["Mg", "1a", 0.0044, 0.4961, -0.0018], ["Mg", "1a", 0.2471, 0.2569, 0.2537], ["Mg", "1a", 0.3092, 0.3134, 0.5718], ["Mg", "1a", 0.4988, 0.5007, 1.0001], ["Mg", "1a", 0.5026, 0.9949, 0.0019], ["Mg", "1a", 0.6827, 0.6863, 0.4312], ["Mg", "1a", 0.7477, 0.7479, 0.747], ["V", "1a", -0.0041, 0.0006, 0.4975], ["V", "1a", 0.2422, 0.7433, 0.2563], ["V", "1a", 0.2612, 0.7476, 0.7459], ["V", "1a", 0.7363, 0.2589, 0.2487], ["V", "1a", 0.7473, 0.2571, 0.7514], ["O", "1a", 0.103, 0.1146, 0.6259], ["O", "1a", 0.128, 0.1206, 0.1256], ["O", "1a", 0.1118, 0.6636, 0.6261], ["O", "1a", 0.1408, 0.6276, 0.1256], ["O", "1a", 0.3324, 0.8933, 0.3754], ["O", "1a", 0.3762, 0.8554, 0.8775], ["O", "1a", 0.3895, 0.3712, 0.8752], ["O", "1a", 0.3649, 0.4, 0.3653], ["O", "1a", 0.6105, 0.6247, 0.6363], ["O", "1a", 0.622, 0.613, 0.127], ["O", "1a", 0.6201, 0.143, 0.1251], ["O", "1a", 0.6634, 0.1128, 0.6239], ["O", "1a", 0.8606, 0.3747, 0.8752], ["O", "1a", 0.8803, 0.8682, 0.8767], ["O", "1a", 0.8808, 0.3408, 0.3732], ["O", "1a", 0.8709, 0.9022, 0.3731]], "relaxed_in": "r²SCAN+U (U = 1 eV on V)", "starting_structure": "a calculated one from the Materials Project"}, "ground_state": {"method": "r²SCAN+U", "program": "our DFT code", "energy_above_hull_meV_per_atom": 44, "magnetic_order": "antiferromagnetic", "kind_of_order_is_decided_in_this_method": false}, "notes_on_the_results": {"notes": ["The remaining notes are on the crystal's structure and ground state.", "The magnetic order is undecided, since the lowest states are too close to rank with confidence.", "The electrons with a U may settle in several states, and this is the lowest that a search found in this cell."]}, "run_times": {"this_property": ["Our DFT code, r²SCAN+U single point with density of states (58 atoms, 45 k-points, 360-point k-mesh for the density of states, spin-polarised): 25 min on 16 vCPUs (AMD EPYC)."]}}